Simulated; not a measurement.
{"fragment": "Ni(acac)2", "formula": "NiC10H14O4", "covered_by": "acac*, 3 in the cell, or 1.8 a nm²", "abbreviations": {"acac": "acetylacetonate, C5H7O2"}, "face": "NiAl(110)", "about": "Part of a network of reactions for the thermal atomic layer deposition of NiAl on itself. The slab was cut from the crystal at rev-vdW-DF2's lattice (a = 2.881 Å), and is 6.2 Å thick, with its lowest 50% of atoms held and Al and Ni outermost. In rev-vdW-DF2 it had the lowest surface energy of 8 endings of 5 low-index faces that aren't polar, each in its smallest cell, at chemical potentials midway between those of the film's equilibria with its two neighbouring solids. In rev-vdW-DF2's tests of this slab with Cl, CO and an adatom, a finer k-mesh than the energies' moved an energy of adsorption by up to 0.02 eV (1.2%), a wider cell (where the site was the same) by 0.01 eV (1.1%), and more held layers by 0.04 eV (2.9%), where the percentages are of those energies' mean size.", "method": "Plane-wave PAW DFT in our DFT code. rev-vdW-DF2 made the structures and vibrations, from starts that learned potentials proposed, and r²SCAN+rVV10, optB88-vdW and RPBE are single points on those structures. optB88-vdW is close kin to rev-vdW-DF2, so their agreement shows little. RPBE has no dispersion, so it binds large fragments too weakly, to the slab and to each other. A star marks what is adsorbed. Energies are electronic, with no zero-point energy unless they say so. PET-MAD ran with D3 dispersion. The slab is Al56Ni56, with its lowest 56 atoms held, in a cell of 1.64 nm² by 27.5 Å, with a dipole correction. Its k-mesh is 2×2 shifted for structures and 3×3 for energies, which are extrapolated from a Gaussian smearing of 0.2 eV. Each energy had a search for lower electronic states. rev-vdW-DF2's also tested for a magnet, and the other methods have spin only where it found one. In a bond or a structure the slab's atoms are marked (s) and the layer's (l), and z is from the slab's highest atom under the layer alone. Atoms count as bonded within 1.22 times the sum of their covalent radii plus 0.1 Å, and hollows of different stacking aren't told apart. Wavenumbers are with the slab held still, so by the reduced mass the stretch of a bond to one of its atoms is too low, by up to about half where that atom is much the lighter. The layer is held still too, so the stretch of a heavy atom's bond to one of its light atoms can be several times too low. The layer's copies are spectators, and whatever the equation names is added to them. Every structure has that same count, which stay whole on the slab but are arranged anew, and its energy is taken against the layer alone, as its own search arranged it, which needn't be the lowest way. What is added can squeeze the spectators into the rest of a small cell, which can cost more than on a wide face at this coverage. Only a metal atom that is added, bare or in a complex, may bond to spectators, and not if one of its ligands is their like. Any other bond to one counts as another species, and so as another step. Whether such a layer would form, or last at a process's temperature, isn't tested here.", "the_layer_alone_in_rev-vdW-DF2": {"copies_by_their_bonds": {"O to 1 Al (×2)": 3}}, "known_errors": ["Against 9 binding energies of H, O and small molecules on Ru, Rh and Ir, derived from measurements, the mean absolute error was 0.33 eV (29% of the mean size) in rev-vdW-DF2, 0.49 (43%) in r²SCAN+rVV10, 0.33 (29%) in optB88-vdW and 0.29 (25%) in RPBE. In rev-vdW-DF2, all of them were too strong. RPBE's error is mostly that of NH₃ and two alkanes, which it binds too weakly or not at all. In rev-vdW-DF2, 7 differences between them of over 0.2 eV (0.61 on average) were 25% off, and 100% had the right sign. So rev-vdW-DF2 missed our pass mark (0.2 eV and 25%, with differences under 50% off and 85% right in sign). Trends between faces are barely tested. No measured case had a halogen, a precursor or a large ligand, or was on Mo or a compound.", "In all 26 whole reactions that were checked against tabulated enthalpies (of metal halides, carbonyls and RuO₄), all four methods put the way from the gaseous precursor to the film too far uphill, by a mean 1.6 to 1.9 eV a molecule (47% to 57% of the mean size). Their spread doesn't show this error, and how it's shared among the steps is unknown.", "That check is of clean faces. Among spectators only two values were checked, water's binding among O on Ru and CO's barrier to burning among O on Rh (with 0.44 of a layer, against the measured 0.5), and the mean absolute error was 0.18 eV (20% of the mean size) in rev-vdW-DF2, 0.33 (37%) in r²SCAN+rVV10, 0.18 (21%) in optB88-vdW and 0.27 (30%) in RPBE. These are too few for a pass.", "A lower arrangement may exist. A fragment that is no step's reactant has seldom had such a start.", "Of 161 random states and tops on covered faces, a search twice as long from another seed found one lower by over 0.1 eV for 29 (18%), by 1.12 eV at most, and only a higher one for 25. It found one for 1 of the 2 that had none.", "In 14 random cases with no spin in the narrower cells, VASP's r²SCAN+rVV10 gave the saddles' heights over their two ends within 0.008 eV of this program's on average (1.0% of their mean size), and 0.04 eV at worst."], "search": "The learned potential PET-MAD relaxed 56 starts, and then 48 changes to the lowest. The starts brought the free molecule down onto the layer or into a hole in it, or took its poses from the clean face, so a lower form may lie behind a barrier. Another learned potential relaxed the lowest again. DFT relaxed 5 of the proposed structures.", "reaction": "Ni(acac)2(g) → Ni(acac)2*", "its_energy_eV": {"covered": {"rev-vdW-DF2": -1.62, "r²SCAN+rVV10": -2.18, "optB88-vdW": -2.05, "RPBE": 0.91, "range": "3.09 eV, 183% of their mean size (0.56 eV without RPBE)", "signs": "differ, but only by RPBE's"}, "clean": {"rev-vdW-DF2": -1.77, "r²SCAN+rVV10": -2.35, "optB88-vdW": -2.03, "RPBE": 0.06}}, "rise_from_the_clean_face_eV": {"rev-vdW-DF2": 0.15, "r²SCAN+rVV10": 0.17, "optB88-vdW": -0.02, "RPBE": 0.84, "range": "0.86 eV, 292% of their mean size (0.19 eV without RPBE)", "signs": "too near zero to tell"}, "entrance": "PET-MAD pressed the molecule through the layer onto the slab and lifted it off in several ways, and DFT relaxed only the highest point of the lowest one or two, with the height of its centre held and springs that keep its bonds from stretching far, which can raise it. A point whose layer then moved by over 0.8 Å is passed over, so the easiest way in may be lower. It lay 5.8 Å from the slab, and at -0.12 eV against the free molecule in rev-vdW-DF2. So no clear barrier over the gas was seen, but the potential may hide one further in. The layer moved by up to 0.4 Å in that relaxation, so a point further in may lie higher.", "in_rev-vdW-DF2": {"bonded": "Ni to 2 Al and 2 Ni; O to 1 Al (×2)", "bonded_on_the_clean_face": "Ni to 2 Al and 2 Ni; O to 1 Al (×2)", "bonds_to_the_slab_Å": {"Ni1–Ni(s)": [2.57, 2.59], "Ni1–Al(s)": [2.72, 2.74], "O15–Al(s)": [1.93], "O21–Al(s)": [1.9]}, "own_bonds_Å": {"C2–C6": 1.52, "Ni1–O7": 2.06, "C6–O7": 1.26, "C6–C8": 1.43, "C8–C10": 1.39, "C10–C11": 1.5, "Ni1–O15": 2.04, "C10–O15": 1.31, "C16–C20": 1.5, "Ni1–O21": 2.04, "C20–O21": 1.31, "C20–C22": 1.39, "C22–C24": 1.43, "C24–C25": 1.52, "Ni1–O29": 2.05, "C24–O29": 1.26}, "bader_charge_e": -1.01, "bader_charges_e": {"Ni1": 0.69, "C2": 0.0, "C6": 0.85, "O7": -1.12, "C8": -0.06, "C10": 0.67, "C11": -0.0, "O15": -1.3, "C16": 0.0, "C20": 0.67, "O21": -1.3, "C22": -0.05, "C24": 0.84, "C25": 0.0, "O29": -1.12}, "work_function_eV": {"the_layer_alone": 3.4, "with_it": 3.03}, "moment_of_the_cell_μB": 1.26, "to_the_nearest_spectators_Å": ["H12–H(l) 2.02", "C8–H(l) 2.66", "C6–C(l) 3.46"], "structure_Å": "Ni1 0.00 0.00 1.80; C2 1.75 1.26 5.52; H3 2.59 0.57 5.43; H4 2.10 2.25 5.86; H5 1.05 0.88 6.28; C6 1.01 1.36 4.19; O7 1.31 0.53 3.30; C8 0.03 2.39 4.07; H9 -0.04 3.09 4.90; C10 -0.79 2.64 2.98; C11 -1.56 3.92 2.92; H12 -2.58 3.76 2.56; H13 -1.57 4.43 3.89; H14 -1.08 4.58 2.17; O15 -0.90 1.83 1.95; C16 2.11 -3.56 3.03; H17 3.08 -3.12 2.73; H18 2.20 -4.04 4.02; H19 1.88 -4.33 2.27; C20 1.04 -2.52 3.01; O21 0.97 -1.79 1.93; C22 0.19 -2.36 4.09; H23 0.37 -3.01 4.95; C24 -0.88 -1.42 4.21; C25 -1.64 -1.39 5.52; H26 -2.67 -1.04 5.35; H27 -1.65 -2.36 6.03; H28 -1.15 -0.66 6.19; O29 -1.22 -0.59 3.34; Al(s) -1.21 1.71 0.06; Al(s) 1.18 -1.74 0.03; Ni(s) 1.12 0.75 -0.39; Ni(s) -1.17 -0.79 -0.38; H(l) -3.90 2.25 2.81; H(l) 1.61 4.48 3.60; C(l) 4.27 2.14 3.31"}, "run_times": ["a search for a fragment's layers with the learned potential PET-MAD (224 atoms): 5,037 s on 16 vCPUs (AMD EPYC).", "anneals by molecular dynamics, and relaxations with a learned potential, and not DFT (154 atoms): 105 s on one shared H100.", "relaxations with a learned potential, and not DFT, 2 runs (154 to 183 atoms): 2 to 4 s each on one shared H100.", "rev-vdW-DF2 relaxation of a slab in our DFT code, 9 runs (154 to 183 atoms): 187 to 1,671 s each on 16 vCPUs (AMD EPYC, Intel Xeon).", "rev-vdW-DF2 single point on a slab in our DFT code, with a search for lower electronic states, 3 runs (154 atoms): 87 to 485 s each on 16 vCPUs (AMD EPYC, Intel Xeon).", "a search for a fragment's poses with the learned potential PET-MAD (141 atoms): 1,424 s on 16 vCPUs (AMD EPYC).", "a search for a fragment's poses among spectators with the learned potential PET-MAD (183 atoms): 3,246 s on 16 vCPUs (AMD EPYC).", "r²SCAN+rVV10 single point on a slab in our DFT code, with a search for lower electronic states, 3 runs (154 to 183 atoms): 333 to 1,101 s each on 16 vCPUs (AMD EPYC, Intel Xeon).", "optB88-vdW single point on a slab in our DFT code, with a search for lower electronic states, 3 runs (154 to 183 atoms): 109 to 727 s each on 16 vCPUs (AMD EPYC, Intel Xeon).", "RPBE single point on a slab in our DFT code, with a search for lower electronic states, 3 runs (154 to 183 atoms): 95 to 171 s each on 16 vCPUs (AMD EPYC, Intel Xeon).", "rev-vdW-DF2 single point on a slab in our DFT code, with a search for lower electronic states, 3 runs (154 to 183 atoms): 288 to 572 s each on 32 vCPUs (AMD EPYC, Intel Xeon).", "rev-vdW-DF2 force constants of an adsorbate by finite differences in our DFT code, 5 runs (183 atoms): 2,128 to 6,801 s each on 16 vCPUs (AMD EPYC, Intel Xeon).", "r²SCAN+rVV10 single point on a slab in our DFT code, with a search for lower electronic states (183 atoms): 398 s on 32 vCPUs (AMD EPYC).", "optB88-vdW single point on a slab in our DFT code, with a search for lower electronic states (183 atoms): 442 s on 32 vCPUs (Intel Xeon).", "RPBE single point on a slab in our DFT code, with a search for lower electronic states (183 atoms): 215 s on 32 vCPUs (AMD EPYC).", "rev-vdW-DF2 relaxation with a molecule's height held in our DFT code, with the learned potential PET-MAD choosing the steps, 2 runs (183 atoms): 507 to 6,271 s each on 16 vCPUs (AMD EPYC, Intel Xeon).", "a run of our DFT code that needed more memory, 2 runs (154 to 183 atoms): 259 to 763 s each on 16 vCPUs (AMD EPYC, Intel Xeon)."]}